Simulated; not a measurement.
{"formula": "LiAlTe2", "space_group": "I-42d", "property": "point defect", "of": {"defect": "Te vacancy"}, "method": {"name": "HSE06 supercell at one k-point, with the atoms held where r²SCAN+rVV10 left them after a search in PBEsol, and corrected for its size", "program": "VASP 6.6.1, with our DFT code for the band gap and the permittivities, and pydefect 0.10.1 for the correction", "known_error": "Seven anion vacancies' levels were 0.5 eV from measured ones on average."}, "notes": ["Charges from +2 to −2 were calculated, in a supercell of 48 atoms whose images lie 11.6 Å apart. There, at one mean-value k-point, away from Γ, VASP relaxed 13 defect structures with PBEsol, and then, with r²SCAN+rVV10, the best at each charge that the defect held. A relaxation stops, often at its first step in the second functional, once it is predicted to gain under 4 meV more in the first or 8 meV in the second, and that gain is counted. One that runs out of steps may have up to 50 meV left. The size correction (after Kumagai and Oba) uses a static permittivity of 7.4 to 8.0 by axis.", "Only the nearest neighbours are listed, so longer bonds may be left out.", "The remaining notes are on the crystal's structure and ground state.", "The gap in r²SCAN+rVV10 is typically 20 to 30% too narrow, by our tests.", "With spin–orbit coupling a gap in r²SCAN+rVV10 is usually too narrow, so it needn't be nearer the real one than the gap without."], "caution": "Some of these results are doubtful; see the notes after them.", "values": {"host_band_gap_eV": 3.08, "stable_charges": [2, 0, -2], "further_charges_may_be_stable": true, "transition_levels": [{"charges": "+2/0", "above_valence_band_eV": 0.95, "below_conduction_band_eV": 2.13}, {"charges": "0/-2", "above_valence_band_eV": 2.65, "below_conduction_band_eV": 0.43}]}, "structure": {"cell": {"a": 6.35, "c": 11.766}, "sites": [["Li", "4a", 0, 0, 0], ["Al", "4b", 0, 0, 0.5], ["Te", "8d", 0.2669, 0.25, 0.125]], "relaxed_in": "r²SCAN+rVV10", "starting_structure": "a measured one from the Crystallography Open Database"}, "ground_state": {"method": "r²SCAN+rVV10", "program": "our DFT code", "energy_above_hull_meV_per_atom": 0, "magnetic_order": "none"}, "notes_on_the_results": {"notes": ["VASP then ran HSE06 on five of the defect's structures and on the perfect cell, with the atoms held. Those are the states that were stable in r²SCAN or might become so, and the hybrid hasn't tested any other charge. The valence-band top is the perfect cell's highest level, moved by r²SCAN's step from its k-point to the true top, and the gap of 3.1 eV is HSE06's by our DFT code. These values leave out spin–orbit coupling, which narrows the ground state's gap by 0.22 eV.", "As the Fermi level rises through the gap, the defect's charge goes from +2 to 0, then −2. (+2/0) lies 0.95 eV above the valence-band top and 2.13 eV below the conduction-band bottom. It takes more than one electron at once (negative U), and there the charge +1 lies 0.41 eV higher. (0/−2) lies 2.65 eV above the valence-band top and 0.43 eV below the conduction-band bottom. It takes more than one electron at once, but there the charge −1 lies 0.06 eV higher, so near that a negative U isn't shown.", "Counting from the valence-band top, the study from r²SCAN+rVV10's energies, in the same gap, has (+2/0) at 0.84 eV; (0/−1) at 2.58 eV; (−1/−2) at 2.65 eV.", "At a charge of +2, its 2 nearest Al (at first 2.62 Å away) move about 0.75 Å outwards, and its 2 nearest Li (at first 2.75 Å away) move about 0.3 Å outwards. At a charge of 0, its 2 nearest Al (at first 2.62 Å away) move about 0.5 Å inwards, and its 2 nearest Li (at first 2.75 Å away) move about 0.2 Å outwards. At a charge of −2, one Li atom nearby moves 1.0 Å towards the site, and then has 3 Te at 2.92 to 3.26 Å, 2 Al at 3.02 to 3.15 Å and 1 Li at 3.14 Å, while one other Li atom moves 0.9 Å towards the site.", "HSE06 often makes so wide a gap too narrow, by a few tenths of an eV or, in the widest, by over 2 eV, so levels may lie further from one edge or both than is given, and one just inside the true gap may be missed."]}, "run_times": {"this_property": ["Our DFT code, r²SCAN single point, 2 runs (8 atoms): 8 s (36 k-points) and 10 s (200 k-points) on 4 vCPUs (AMD EPYC).", "Our DFT code, r²SCAN single point with band energies, 2 runs (8 atoms, 36 k-points): 7 s (bands at 10 k-points) and 14 s (bands at 49 k-points) on 4 vCPUs (AMD EPYC).", "Our DFT code, HSE06 single point with band energies (8 atoms, 75 k-points, bands at 4 k-points): 49 s on 16 vCPUs (AMD EPYC).", "Our DFT code, r²SCAN single point with band energies (8 atoms, 75 k-points, bands at 4 k-points): 7 s on 4 vCPUs (AMD EPYC).", "Our DFT code, r²SCAN DFPT Γ-point phonons, permittivity and Born charges with their ground state (8 atoms, 75 k-points, further k-points of its own for the field's response): 36 s on 16 vCPUs (AMD EPYC).", "pydefect, finite-size charge corrections, 18 runs: 2 to 3 s each on 4 vCPUs (AMD EPYC), summing to 39 s.", "Its runs, timed or not, include those on the perfect crystal, and the semilocal search for the defect's structures."]}}